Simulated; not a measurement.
{"formula": "HfNiSn", "space_group": "F-43m", "property": "point defect", "of": {"defect": "As on Sn's site"}, "method": {"name": "HSE06 supercell at one k-point, with the atoms held where r²SCAN left them after a search in PBEsol, and corrected for its size", "program": "VASP 6.6.1, with our DFT code for the band gap and the permittivities, and pydefect 0.10.1 for the correction"}, "notes": ["Charges from +1 to −1 were calculated, in a supercell of 48 atoms whose images lie 10.5 Å apart. There, at one mean-value k-point, away from Γ, VASP relaxed ten defect structures with PBEsol, and then, with r²SCAN, the best at each charge that the defect held. A relaxation stops, often at its first step in the second functional, once it is predicted to gain under 4 meV more in the first or 8 meV in the second, and that gain is counted. One that runs out of steps may have up to 50 meV left. The size correction (after Kumagai and Oba) uses a static permittivity of 23.", "Only the nearest neighbours are listed, so longer bonds may be left out.", "A shallow level's depth isn't the hybrid's own, since the model takes its mass and permittivity from the study in r²SCAN.", "The remaining notes are on the crystal's structure and ground state.", "In an intermetallic compound, boride, carbide or silicide of a transition metal, the gap in r²SCAN can be too wide as well as too narrow."], "caution": "Some of these results are doubtful; see the notes after them.", "values": {"host_band_gap_eV": 0.46, "stable_charges": [1, 0], "further_charges_may_be_stable": true, "transition_levels": [{"charges": "+1/0", "above_valence_band_eV": 0.45, "below_conduction_band_eV": 0.01, "kind": "shallow donor"}]}, "structure": {"cell": {"a": 6.077}, "sites": [["Hf", "4a", 0, 0, 0], ["Ni", "4c", 0.25, 0.25, 0.25], ["Sn", "4b", 0.5, 0.5, 0.5]], "relaxed_in": "r²SCAN", "starting_structure": "a calculated one from the Materials Project"}, "ground_state": {"method": "r²SCAN", "program": "our DFT code", "energy_above_hull_meV_per_atom": 0, "magnetic_order": "none"}, "notes_on_the_results": {"notes": ["VASP then ran HSE06 on two of the defect's structures and on the perfect cell, with the atoms held. Those are the states that were stable in r²SCAN or might become so, and the hybrid hasn't tested any other charge. The valence-band top is the perfect cell's highest level, moved by r²SCAN's step from its k-point to the true top, and the gap of 0.5 eV is HSE06's by our DFT code. These values leave out spin–orbit coupling, which narrows the ground state's gap by 0.07 eV.", "As the Fermi level rises through the gap, the defect's charge goes from +1 to 0. (+1/0) is shallow: no deeper state of its electron was found, and a hydrogen-like model with a calculated band mass of 0.55 free-electron masses binds it by roughly 0.014 eV. No negative state was found to be stable in the gap.", "Counting from the valence-band top, the study from r²SCAN's energies, in the same gap, has (+1/0) shallow, about 0.014 eV from the conduction-band bottom by a hydrogen-like model.", "At a charge of +1, it has 4 Ni at 2.55 Å and 6 Hf at 3.01 Å, where Sn had 4 Ni at 2.63 Å and 6 Hf at 3.04 Å.", "In HSE06 some of the charge is in a band at a charge of 0, so that state is left out.", "This method can miss carriers that trap themselves on low-spin Co in its oxides, so it may miss one on Ni here, and a shallow level may in truth be deep. At a charge of −1 the extra electrons spread widely from each of the search's usual starting structures that settled in PBEsol, whose conduction band lies too low. So four distorted starting structures were relaxed again at a k-point where that band lies 0.58 eV higher. None gave a settled structure with those electrons localised in the gap. A DX centre isn't ruled out.", "These further numbers aren't settled. A state at a charge of 0 isn't counted, since some of the charge is in a band. If it is counted, then by HSE06's own states, at +1 and 0, (+1/0) lies 0.07 eV below the conduction-band bottom. The energy of so spread an electron depends on the cell. At its one k-point, the perfect crystal's lowest empty level lies 0.20 eV above the conduction-band bottom, and the electron gains up to 0.15 eV by exchange with itself.", "The remaining notes are on the crystal's structure and ground state.", "Learned potentials relaxed some other structures of this formula and put them higher, and DFT didn't calculate them, so one may still be lower."], "on_the_method": {"known_error": "Twenty donors' levels were 0.13 eV from measured ones on average, but the eight deeper than 0.1 eV were 0.3 off and the worst 1.2."}}, "run_times": {"this_property": ["Our DFT code, r²SCAN single point (3 atoms, 6×6×6 k-mesh): 5 s on 4 vCPUs (AMD EPYC).", "Our DFT code, HSE06 single point with band energies (3 atoms, 7×7×7 k-mesh, bands at 2 k-points): 20 s on 16 vCPUs (AMD EPYC).", "Our DFT code, r²SCAN single point with band energies (3 atoms, 7×7×7 k-mesh, bands at 4 k-points): 5 s on 4 vCPUs (AMD EPYC).", "Our DFT code, r²SCAN DFPT Γ-point phonons, permittivity and Born charges with their ground state (3 atoms, 7×7×7 k-mesh, further k-points of its own for the field's response): 38 s on 4 vCPUs (Intel Xeon Platinum 8259CL).", "pydefect, finite-size charge corrections, 10 runs: 2 to 3 s each on 4 vCPUs (AMD EPYC), summing to 24 s.", "Its runs, timed or not, include those on the perfect crystal, and the semilocal search for the defect's structures."]}}